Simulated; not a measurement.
{"formula": "Nb2CAs", "space_group": "P6_3/mmc", "property": "sound speeds, the Debye temperature, and rough estimates of the thermal conductivity", "method": {"name": "Christoffel's equation for sound, starting from the crystal as relaxed in rVV10", "program": "VASP 6.6.1", "run_in": "rVV10", "by_quantity": ["Debye temperature, longitudinal speed of sound, transverse speed of sound: rVV10, from the elastic constants"], "in_general": "The elastic constants, from strained cells in the ground state's own method, give the speeds and the Debye temperature. Cahill's model gives the conductivity of a glass, and Slack's formula a rough one for the crystal, with no scattering calculated and the anharmonicity guessed from Poisson's ratio. In our test on 51 measured crystals, with r²SCAN's elastic constants, Slack's was typically off by a factor of 2.6, either way. The ground state's own program gives the stresses. Our own scripts fit the elastic constants to them, and apply the published formulas."}, "structure": {"cell": {"a": 3.368, "c": 12.067}, "sites": [["Nb", "4f", "1/3", "2/3", 0.5937], ["C", "2a", 0, 0, 0], ["As", "2c", "1/3", "2/3", 0.25]], "relaxed_in": "rVV10", "starting_structure": "a calculated one from the Materials Project"}, "values": {"longitudinal_sound_speed_of_a_polycrystal_in_km/s": 6.71, "shear_sound_speed_of_a_polycrystal_in_km/s": 3.85, "Debye_mean_of_the_sound_speeds_in_km/s": 4.25, "highest_sound_speed_in_any_direction_in_km/s": 7.09, "lowest_sound_speed_in_any_direction_in_km/s": 3.32, "acoustic_impedance_of_a_polycrystal_in_MRayl": 51.3, "Debye_temperature_from_the_elastic_constants_in_K": 515, "least_lattice_thermal_conductivity_at_300_K_by_Cahill's_model_in_W/(m_K)": 1.11, "lattice_thermal_conductivity_at_300_K_by_Slack's_formula_in_W/(m_K)": null}, "notes_on_the_results": {"notes": ["Sound, from the elastic constants by VASP's rVV10: in a polycrystal 6.71 km/s lengthwise and 3.85 in shear, from a bulk modulus of 193 GPa, a shear modulus of 113 GPa and a density of 7.64 g/cm³. Its acoustic impedance is 51.3 MRayl.", "The three waves' speeds in km/s are 6.37, 4.46 and 3.65 along a; 6.50, 4.46 and 4.46 along c. Over all directions they range from 3.32 to 7.09.", "Debye temperature: 515 K, from a mean speed of 4.25 km/s, which is over the single crystal's directions and weights the slowest waves most.", "Cahill's model gives 1.11 W/(m K) at 300 K for the conductivity that its lattice would have as a glass, which is roughly the least that it could have.", "In rVV10 it is a metal, whose electrons carry and scatter heat, so Slack's estimate is left out."]}, "run_times": {"this_calculation": ["The learned potential PET-OMat, finite-difference Hessian to precondition DFT's relaxation, 4 runs (8 atoms): 10 to 12 s each on 4 vCPUs (AMD EPYC), summing to 44 s.", "VASP, rVV10 relaxation in a fixed cell for the elastic constants, 4 runs (8 atoms, 2,400 k-points): from 3.1 min (3 steps) to 45 min (4 steps) on 16 vCPUs, summing to 83 min.", "Together these used 22 vCPU-hours."]}}